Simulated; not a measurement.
{"fragment": "Ta(HCl)NCl", "formula": "TaHNCl2", "face": "ε-TaN(10-11)", "about": "Part of a network of reactions for the thermal atomic layer deposition of TaN on itself. The slab was cut from the crystal at rev-vdW-DF2's lattice (a = 5.210, c = 2.913 Å), and is 9.2 Å thick, with its lowest 58% of atoms held and N outermost. In rev-vdW-DF2 it had the lowest surface energy of 12 endings with the film's own formula, of 4 low-index faces that aren't polar, each in its smallest cell. In rev-vdW-DF2's tests of this slab with Cl, CO and an adatom, a finer k-mesh than the energies' moved an energy of adsorption by up to 0.02 eV (0.7%), a wider cell (where the site was the same) by 0.006 eV (0.3%), and more held layers by 0.03 eV (1.1%), where the percentages are of those energies' mean size. Vibrations are taken on a rigid slab, so by the reduced mass the stretch of a bond to one of its N, other than H's, can be a quarter or more too low. The film is taken to be this form of the crystal, though it may grow in another, or be amorphous.", "method": "Plane-wave PAW DFT. rev-vdW-DF2 made the structures and vibrations, from starts that learned potentials proposed, and r²SCAN+rVV10, optB88-vdW and RPBE are single points on those structures. optB88-vdW is close kin to rev-vdW-DF2, so their agreement shows little, and RPBE has no dispersion, so it binds large fragments too weakly. A star marks what is adsorbed. Each fragment is alone in its cell on a clean face, where a film that grows is crowded and rough. Energies are electronic, with no zero-point energy unless they say so. The slab is Ta48N48, with its lowest 56 atoms held, in a cell of 1.12 nm² by 27.5 Å, with a dipole correction. Its k-mesh is 2×2 shifted for structures and 3×3 shifted for energies, which are extrapolated from a Gaussian smearing of 0.2 eV. Each energy had a search for lower electronic states. rev-vdW-DF2's also tested for a magnet, and the other methods have spin only where it found one. Free molecules and solids were relaxed in rev-vdW-DF2 too, in cells and meshes of their own, and each method has one cutoff for them and the slab. Atoms count as bonded within 1.22 times the sum of their covalent radii plus 0.1 Å, and hollows of different stacking aren't told apart. Wavenumbers are with the slab held still, so by the reduced mass the stretch of a bond to one of its atoms is too low, by up to about half where that atom is much the lighter.", "search": "The learned potential PET-MAD relaxed 112 starts, which were made by docking it at random sites. It then tried 64 changes to the lowest. Another learned potential relaxed 144 more starts. DFT relaxed 5 of the proposed structures.", "known_errors": ["Against 9 binding energies of H, O and small molecules on Ru, Rh and Ir, derived from measurements, the mean absolute error was 0.33 eV (29% of the mean size) in rev-vdW-DF2, 0.49 (43%) in r²SCAN+rVV10, 0.33 (29%) in optB88-vdW and 0.29 (25%) in RPBE. In rev-vdW-DF2, all of them were too strong. RPBE's error is mostly that of NH₃ and two alkanes, which it binds too weakly or not at all. In rev-vdW-DF2, 7 differences between them of over 0.2 eV (0.61 on average) were 25% off, and 100% had the right sign. So rev-vdW-DF2 missed our pass mark (0.2 eV and 25%, with differences under 50% off and 85% right in sign). Trends between faces are barely tested. No measured case had a halogen, a precursor or a large ligand, or was on Mo or a compound.", "In all 26 whole reactions that were checked against tabulated enthalpies (of metal halides, carbonyls and RuO₄), all four methods put the way from the gaseous precursor to the film too far uphill, by a mean 1.6 to 1.9 eV a molecule (47% to 57% of the mean size). Their spread doesn't show this error, and how it's shared among the steps is unknown.", "A random 75 early fragments were searched again, about three times as hard and from another seed. In rev-vdW-DF2 that found a state over 0.1 eV lower (3% of a mean formation energy) in 6 of them, by at most 0.8 eV. The larger ones among them had had about 50 to 65 starts on PET-MAD, where later ones have 112."], "first_starts_that_became_something_else_on_PET-MAD": {"TaNCl2* + H*": 60, "TaNCl* + Cl* + H*": 14, "Ta(NH)Cl2*": 10, "TaNCl* + HCl*": 5, "others": 8}, "formation_energy_eV": {"reaction": "Ta(solid) + 2 HCl(g) + NH3(g) → Ta(HCl)NCl* + 2 H2(g)", "rev-vdW-DF2": -3.35, "r²SCAN+rVV10": -3.51, "optB88-vdW": -3.56, "RPBE": -2.1, "range": "1.46 eV, 47% of their mean size (0.21 eV without RPBE)", "signs": "agree"}, "in_rev-vdW-DF2": {"bonded": "Ta to 2 N and 4 Ta; Cl to 1 Ta; N to 2 Ta", "bonds_to_the_slab_Å": {"Ta1–N(s)": [2.0, 2.11], "Ta1–Ta(s)": [2.68, 3.18, 3.27, 3.35], "Cl4–Ta(s)": [2.64], "N5–Ta(s)": [2.08, 2.16]}, "own_bonds_Å": {"Ta1–Cl2": 2.66, "Cl2–H3": 1.31, "Ta1–Cl4": 2.49, "Ta1–N5": 1.96}, "bader_charge_e": -0.24, "bader_charges_e": {"Ta1": 1.86, "Cl2": -0.29, "H3": 0.31, "Cl4": -0.69, "N5": -1.44}, "work_function_eV": {"clean": 4.28, "with_it": 3.4}, "d_band_centre_of_the_bonded_atoms_when_clean_eV": 0.92, "largest_move_of_a_slab_atom_Å": 0.17, "wavenumbers_cm-1": "20 52 64 111 137 158 166 188 247 277 323 444 467 675 2590", "poses_and_their_eV_above_it_on_the_structures_mesh": [["Ta to 2 N and 4 Ta; Cl to 1 Ta; N to 2 Ta", 0.0], ["Ta to 1 N and 2 Ta; N to 2 Ta", 0.48]], "structure_Å": "Ta1 0.00 0.00 1.03; Cl2 -0.67 -0.66 3.52; H3 0.54 -0.56 4.01; Cl4 2.23 0.34 2.10; N5 -1.55 1.11 0.58; Ta(s) -1.35 0.03 -1.28; Ta(s) 0.65 -2.58 -0.87; Ta(s) 0.64 2.67 -0.89; N(s) 0.71 0.62 -0.86; Ta(s) 2.81 0.00 -0.45; N(s) -0.87 -1.59 0.17; Ta(s) -2.48 2.64 -0.48"}, "doubts": ["Some of these results are doubtful; see the notes after them."], "notes_on_the_results": {"doubts": ["In DFT 2 of its 5 starts didn't stay whole, and the lowest of those became TaNCl2* + H*, so this minimum may be a high and short-lived one, whose energy is no guide to how strongly the face binds it."]}, "run_times": ["a search for a fragment's poses with the learned potential PET-MAD (101 atoms): 543 s on 16 vCPUs (AMD EPYC).", "relaxations with a learned potential, and not DFT (101 atoms): 29 s on one shared H100.", "rev-vdW-DF2 relaxation of a slab, 6 runs (96 to 101 atoms): 72 to 626 s each on 16 vCPUs (AMD EPYC, Intel Xeon).", "rev-vdW-DF2 single point on a slab, with a search for lower electronic states, 3 runs (96 to 101 atoms): 88 to 1,933 s each on 16 vCPUs (AMD EPYC, Intel Xeon).", "r²SCAN+rVV10 single point on a slab, with a search for lower electronic states, 2 runs (96 to 101 atoms): 280 to 297 s each on 16 vCPUs (AMD EPYC).", "optB88-vdW single point on a slab, with a search for lower electronic states, 2 runs (96 to 101 atoms): 127 to 146 s each on 16 vCPUs (AMD EPYC, Intel Xeon).", "RPBE single point on a slab, with a search for lower electronic states, 2 runs (96 to 101 atoms): 96 to 103 s each on 16 vCPUs (AMD EPYC, Intel Xeon).", "rev-vdW-DF2 force constants of an adsorbate by finite differences in the DFT code (101 atoms): 2,655 s on 16 vCPUs (Intel Xeon)."]}